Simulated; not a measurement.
{"formula": "Pd6Bi", "space_group": "R-3m", "property": "optical response and colour of a metal", "method": {"name": "r²SCAN", "program": "dft", "known_error": "In our tests on 21 metals, its reflectance near 633 nm missed the measured one by 4 percentage points in the median, but by 19 to 28 in copper, TiN and AuAl₂, and in an earlier test by 38 in VN."}, "notes": ["The spectrum is that of independent particles, without local fields or spin–orbit coupling. The free electrons' damping isn't calculated, but taken as 0.1 eV. The transitions between bands are smeared by 0.1 eV, and their lifetimes, which would smooth peaks and dips, are left out.", "A reflectance is a flat surface's at normal incidence, and the colour is that of its mirror reflection in daylight. They and ε are means over polarisations. The film is free-standing and has that mean ε, and the sunlight is AM1.5G. The sphere is far smaller than the wavelength, and a value for a range is a mean over photon energy.", "The lowest plasmon is taken as the first energy at which ε₁ rises through zero with an ε₂ under 2, or under 5 if that zero is sharp."], "structure": {"cell": {"a": 4.513, "c": 19.33}, "sites": [["Pd", "6c", 0, 0, 0.1424], ["Pd", "6c", 0, 0, 0.2854], ["Pd", "6c", 0, 0, 0.4325], ["Bi", "3a", 0, 0, 0]], "relaxed_in": "r²SCAN", "starting_structure": "a calculated one from the Alexandria database"}, "values": {"unscreened_plasma_energy_of_free_electrons_eV": 4.55, "least_unscreened_plasma_energy_over_polarisations_eV": 2.88, "polarisation_of_plasmon_and_onset": "across c", "lowest_plasmon_eV": null, "interband_onset_eV": null, "reflectance_percent": {"450 nm": 55, "550 nm": 58, "633 nm": 64, "650 nm": 64}, "permittivity_at_633_nm": {"ε1": -9.3, "ε2": 17}, "interband_ε2": {"0.5 eV": 133, "0.75 eV": 69, "1 eV": 40, "1.25 eV": 31, "1.5 eV": 24, "2 eV": 16, "3 eV": 10, "5 eV": 6.0}, "plasmonic_quality_−ε1/ε2_at_633_nm": 0.54, "colour_CIELAB": {"L*": 81, "a*": 2, "b*": 4, "C*": 4}, "sunlight_absorbed_by_an_opaque_piece_percent": 33, "daylight_through_a_10_nm_film_percent": 27, "width_of_hyperbolic_range_eV": 0.0, "absorption_of_a_small_sphere_in_water_um2_per_um3": {"400 to 700 nm": 19, "700 to 1350 nm": 4.4}, "mean_interband_ε2_from_800_to_2500_nm": 53}, "ground_state": {"method": "r²SCAN", "program": "dft", "energy_above_hull_meV_per_atom": 41, "magnetic_order": "none"}, "notes_on_the_results": {"notes": ["The free electrons' plasma energy is 4.55 eV (5.2 across c and 2.9 along c). The plasmon is given for light polarised across c, where the crystal conducts best. That polarisation's ε₁ first rises through zero at 6.99 eV, but with an ε₂ of 3.7 that is too damped to count as a plasmon. With such a loss a zero counts only if its width is under a fifth of its energy, and this one's width is 6.64 eV. That polarisation has no plasmon up to 24 eV.", "For light polarised across c, the ε₂ of the transitions between bands is already over 1 at 0.3 eV, the lowest energy that is looked at, so no onset is given.", "At 633 nm, depending on the polarisation, it reflects 63% across c and 65% along c, a contrast of 3 points by the unrounded values.", "The absorption of a small sphere of it in water has no strong, clear peak between 0.5 and 5 eV, but rises to 79 μm² per μm³ by 5 eV. The sphere's plasmon needs ε₁ near −3.5 and a small ε₂.", "From 6.34 eV to 6.88 eV, ε₁ is negative for one polarisation and positive for another, and that is the widest of several such stretches. But to count as hyperbolic it has to be larger in size than ε₂ in both, and no such range is 0.05 eV wide. Within that stretch it comes nearest at 6.63 eV, where ε is −0.21 + 3.8i across c and 0.22 + 4.1i along c."]}, "run_times": {"this_property": ["r²SCAN single point with independent-particle optics (7 atoms, 675 k-points, 128 bands, k·p interpolation between the k-points): 1.9 min on 4 vCPUs (AMD EPYC)."]}}